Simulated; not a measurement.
{"formula": "C34H18O2", "space_group": "C2", "property": "effective masses", "method": {"name": "r²SCAN+rVV10 without spin–orbit coupling or phonons, as the bare bands' conductivity masses, averaged over each edge's carriers at 300 K", "program": "The DFT code and BoltzTraP2 26.3.1"}, "notes": ["A carrier's mass is the harmonic mean over directions.", "The distance to the next band is the least at one k-point, among the states within 0.1 eV of the edge.", "Values are capped at 50 mₑ. A heavier mass is only rough, and the interpolation's noise can make it far too light.", "Coordinates of k are in the reciprocal axes of the conventional cell."], "caution": "The crystal's structure or ground state is in some doubt; see the notes after the results.", "values": {"electron_mass_mₑ": 9.2, "electron_masses_by_direction_mₑ": {"along b": 4.0, "at 2° from the normal to the ab plane": 19, "at 2° from a": 43}, "electron_density_of_states_mass_mₑ": 10, "effective_density_of_conduction_states_at_300_K_per_cm3": 8.3e+20, "conduction_bottom_at": "near k = (0.92, 0.4, −0.54)", "distance_to_the_next_conduction_band_eV": 0.0, "hole_mass_mₑ": 4.4, "hole_masses_by_direction_mₑ": {"along b": 1.6, "at 15° from the normal to the ab plane": 26, "at 15° from a": "over 50"}, "hole_density_of_states_mass_mₑ": 7.4, "effective_density_of_valence_states_at_300_K_per_cm3": 5e+20, "valence_top_at": "zone-boundary point k = (1, 0, −0.5)", "distance_to_the_next_valence_band_eV": 0.02}, "structure": {"cell": {"a": 13.468, "b": 6.372, "c": 12.624, "beta": 102.21}, "sites": [["C", "4c", 0.0208, 0, 0.1346], ["C", "4c", 0.0533, 0.3143, 0.031], ["C", "4c", 0.0534, 0.838, 0.2058], ["C", "4c", 0.0885, 0.1499, 0.1067], ["C", "4c", 0.1119, 0.0588, 0.6084], ["C", "4c", 0.1201, 0.4694, 0.0156], ["C", "4c", 0.1465, 0.8776, 0.5649], ["C", "4c", 0.1574, 0.8187, 0.2486], ["C", "4c", 0.1695, 0.3944, 0.7219], ["C", "4c", 0.1774, 0.4729, 0.3602], ["C", "4c", 0.1836, 0.1943, 0.6656], ["C", "4c", 0.1943, 0.1388, 0.1572], ["C", "4c", 0.2121, 0.6517, 0.3177], ["C", "4c", 0.2225, 0.465, 0.0711], ["C", "4c", 0.2266, 0.9646, 0.225], ["C", "4c", 0.2402, 0.8015, 0.8613], ["C", "4c", 0.2499, 0.3363, 0.4196], ["H", "4c", 0.0004, 0.7252, 0.2264], ["H", "4c", 0.0593, 0.015, 0.9015], ["H", "4c", 0.0315, 0.092, 0.5987], ["H", "4c", 0.0935, 0.5952, 0.9589], ["H", "4c", 0.0928, 0.7665, 0.5195], ["H", "4c", 0.0969, 0.4368, 0.3464], ["H", "4c", 0.1616, 0.7966, 0.8189], ["H", "4c", 0.2249, 0.1937, 0.4527], ["H", "4c", 0.2282, 0.0934, 0.941], ["O", "4c", 0.0882, 0.477, 0.7242]], "relaxed_in": "r²SCAN+rVV10", "starting_structure": "a measured one from the Crystallography Open Database"}, "ground_state": {"method": "r²SCAN+rVV10", "program": "dft", "energy_above_hull_meV_per_atom": 194, "magnetic_order": "none"}, "notes_on_the_results": {"notes": ["Holes, whose edge lies at the zone-boundary point k = (1, 0, −0.5): 1.56 mₑ along b, 26.0 at 15° from the normal to the ab plane and 340 at 15° from a, with a harmonic mean of 4.40. Their density-of-states mass, with all bands and valleys, is 7.37 mₑ. At the edge's own wavevector, the next band lies 0.10 eV lower. Among the states within 0.1 eV of the edge, that vertical distance falls to about 0.02 eV.", "The remaining notes are on the crystal's structure and ground state.", "Its volume ends 6% smaller than in the measured structure from which it began. The calculation leaves out thermal and zero-point expansion.", "In our tests on crystals of molecules, so narrow a gap in r²SCAN+rVV10 was typically 25 to 40% narrower than HSE06's, which may itself be too narrow."], "on_the_method": {"known_error": "We have no test on crystals of molecules or on bands as narrow as its electrons' and holes', whose masses depend strongly on the functional, and whose real carriers often hop as small polarons."}}, "run_times": {"this_property": ["r²SCAN+rVV10 single point with band energies, 6 runs (54 atoms, 24 k-points): from 10 s (bands at 12 k-points) to 62 s (bands at 320 k-points) on 16 vCPUs (AMD EPYC), summing to 3.5 min.", "BoltzTraP2, band interpolation and Boltzmann transport (54 atoms, 4 bands, 228 irreducible k-points): 4 s on 4 vCPUs (AMD EPYC).", "Together these used 56 vCPU-minutes."]}}